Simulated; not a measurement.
{"formula": "BaAuScS3", "space_group": "P2_1/m", "property": "electric field gradients and quadrupole couplings", "method": {"name": "r²SCAN", "program": "dft", "known_error": "These runs use's own PAW data, which differ from the ground state's."}, "notes": ["The gradients are for atoms at rest. Vzz is the tensor's principal value of largest size. A coupling is the size of eQVzz/h, for the isotope's tabulated quadrupole moment Q (Stone, IAEA, INDC(NDS)-0833, 2021). A site's number counts its element's sites in the structure's order.", "Spin–orbit coupling is left out, which can move the gradients at and beside Au. In our tests it moved some heavy elements' by next to nothing, and Bi's in Bi₂Se₃ by over half.", "The remaining notes are on the crystal's structure and ground state.", "The ground state's two gaps alone don't show whether spin–orbit coupling has inverted the bands."], "caution": "The crystal's structure or ground state is in some doubt; see the notes after the results.", "values": {"sites": {"Ba": {"Vzz_1e21_V_per_m2": -5.11, "asymmetry": 0.16, "isotope": "137Ba", "quadrupole_coupling_size_MHz": 29.2, "highest_NQR_line_MHz": 14.7}, "Au": {"Vzz_1e21_V_per_m2": 21.1, "asymmetry": 0.21, "Vzz_axis": "at 70° to its shortest bond (to S)", "isotope": "197Au", "quadrupole_coupling_size_MHz": 279, "highest_NQR_line_MHz": 140}, "Sc": {"Vzz_1e21_V_per_m2": -1.85, "asymmetry": 0.8, "isotope": "45Sc", "quadrupole_coupling_size_MHz": 9.83, "highest_NQR_line_MHz": 1.96}, "S1": {"Vzz_1e21_V_per_m2": 6.87, "asymmetry": 0.32, "isotope": "33S", "quadrupole_coupling_size_MHz": 11.5, "highest_NQR_line_MHz": 5.86}, "S2": {"Vzz_1e21_V_per_m2": -1.72, "asymmetry": 0.68, "isotope": "33S", "quadrupole_coupling_size_MHz": 2.89, "highest_NQR_line_MHz": 1.55}, "S3": {"Vzz_1e21_V_per_m2": -8.43, "asymmetry": 0.75, "isotope": "33S", "quadrupole_coupling_size_MHz": 14.1, "highest_NQR_line_MHz": 7.71}}}, "structure": {"cell": {"a": 8.078, "b": 3.964, "c": 9.141, "beta": 107.84}, "sites": [["Ba", "2e", 0.2206, 0.25, 0.2515], ["Au", "2e", 0.1189, 0.25, 0.5879], ["Sc", "2e", 0.6764, 0.25, 0.1566], ["S", "2e", 0.1093, 0.25, 0.8617], ["S", "2e", 0.5473, 0.25, 0.863], ["S", "2e", 0.7112, 0.25, 0.4526]], "relaxed_in": "r²SCAN", "starting_structure": "a calculated one from the Open Quantum Materials Database"}, "ground_state": {"method": "r²SCAN", "program": "dft", "energy_above_hull_meV_per_atom": 102, "magnetic_order": "none"}, "notes_on_the_results": {"notes": ["By Löwdin's projections in the DFT code, Au's d orbitals hold 9.70 electrons, and dxy + dx²−y² − (dxz + dyz)/2 − dz² is −0.03, with z along the axis of Vzz. These counts move charge from anions to cations, so they compare only between sites with like neighbours, and to about 0.03 electron. A positive imbalance makes Vzz more positive, but uneven p orbitals, which aren't counted, often outweigh it.", "The gradient at Au is less sure than the known error says. Those of linear gold(I) were 11 to 38% too small, and those of square-planar gold(III) up to 1.9 mm/s off, most of all where the measured one is near zero.", "The remaining notes are on the crystal's structure and ground state.", "In r²SCAN, a gap as narrow as this crystal's is often half the real one, or less."]}, "run_times": {"this_property": ["r²SCAN single point with electric field gradients (12 atoms, 144 k-points): 52 s on 4 vCPUs (Intel Xeon).", "r²SCAN single point (12 atoms, 144 k-points): 26 s on 4 vCPUs (AMD EPYC).", "Together these used 5.2 vCPU-minutes."]}}